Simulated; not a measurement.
{"series": "A film of polar (Pca2₁) Hf₀.₅Zr₀.₅O₂ (111), at the polar bulk's lattice, between Ir(111) electrodes", "what_changes": "the film's thickness", "about": "These values are gathered from the members' own records, and the series may have further members that aren't given here. A pair of members is compared in the methods that have both. The methods disagree on it if two put it in opposite orders, each by more than any stated margin, and it's otherwise too close to tell if one is within that margin. Signs are counted likewise. A percentage is null where the mean size is within the margin. Agreement between methods doesn't show that they're right.", "quantities": [{"quantity": "the upward polarisation in the film's middle, as a share of the bulk's at the same strain, after relaxing from the upward state", "methods_and_checks": ["Each is a shorted, periodic stack at 0 K, relaxed in r²SCAN+rVV10 in VASP from one domain, with interfaces that the learned potential PET-MAD proposed. The other methods are single points on that structure. The electrodes are strained onto the film, by amounts and in cells that can differ between members. An alloy is one ordered arrangement. A stack with an electrode of pure Fe, Co or Ni has collinear spin, and any other has no spin, even if it's magnetic. The barriers' changes on switching also miss our mark. Eight are a mean of 0.7 eV (130%) from measured ones, which is worse than guessing no change. SrRuO₃'s screening length on BaTiO₃ is 2.1 and 3.4 times two measured ones. An electrode twice as thick moved two stacks' changes by 0.05 eV (14 and 10%). Faces of nearly the same energy can have very different barriers, and the search can miss a lower one. Between HfO₂, Hf₀.₅Zr₀.₅O₂ and ZrO₂ on one electrode, beyond the usual shift between those films, 30% of the barriers differed by over 0.25 eV (14% of their mean), and the worst by 2.5 eV, which can reverse the change on switching. So such a difference may come from the face that was found, and not from the film or electrode."], "members": [{"member": "4 cation planes", "note": "It has doubts on its thinness.", "r²SCAN+rVV10": 1.09}, {"member": "6 cation planes", "r²SCAN+rVV10": 1.06}, {"member": "8 cation planes", "r²SCAN+rVV10": 1.04}, {"member": "10 cation planes", "r²SCAN+rVV10": 1.03}]}, {"quantity": "the electron barrier at the top electrode, with the polarisation pointing towards it, with HSE06's band edges, in eV", "methods_and_checks": ["Each is a shorted, periodic stack at 0 K, relaxed in r²SCAN+rVV10 in VASP from one domain, with interfaces that the learned potential PET-MAD proposed. The other methods are single points on that structure. The electrodes are strained onto the film, by amounts and in cells that can differ between members. An alloy is one ordered arrangement. A stack with an electrode of pure Fe, Co or Ni has collinear spin, and any other has no spin, even if it's magnetic. A barrier is the distance from the Fermi level to the film's band edge, extrapolated to its outermost cations along the straight line of the electrostatic potential at its middle's atoms, whose slope is the field. In a polar (001) fluorite that line is fitted with a tail from each face, which falls to 31% a plane, so its field is the one that the middle would have without the faces' distortions. The values with HSE06's edges are r²SCAN+rVV10's, moved by HSE06's shift of the edge in the film's bulk, so for one bulk their changes are r²SCAN+rVV10's own. These ideal interfaces miss our marks against measured ones, which are rough, oxidised and full of defects. Our 52 barriers with HSE06's edges are a mean of 0.6 eV (28%) off, counting three that we couldn't calculate as wholly wrong, and their changes between electrodes 0.47 eV (94%), with 71% of signs right. In GaN the Fermi level always came out too near the valence band, by up to 1.2 eV. In our own tests, HSE06 in the whole stack differed from its edges alone by a mean of 0.15 eV, and by up to 0.7 (25%). An electrode twice as thick moved two stacks' barriers by up to 0.07 eV (3%), and Quantum ESPRESSO matched VASP's PBEsol barriers to a mean of 0.01 eV (under 1%). Faces of nearly the same energy can have very different barriers, and the search can miss a lower one. Between HfO₂, Hf₀.₅Zr₀.₅O₂ and ZrO₂ on one electrode, beyond the usual shift between those films, 30% of the barriers differed by over 0.25 eV (14% of their mean), and the worst by 2.5 eV, which can reverse the change on switching. So such a difference may come from the face that was found, and not from the film or electrode."], "members": [{"member": "6 cation planes", "HSE06's edges on r²SCAN+rVV10's line-up": 2.7}, {"member": "8 cation planes", "HSE06's edges on r²SCAN+rVV10's line-up": 2.72}, {"member": "10 cation planes", "HSE06's edges on r²SCAN+rVV10's line-up": 2.73}]}, {"quantity": "the electron barrier at the top electrode, with the polarisation pointing towards it, in eV", "methods_and_checks": ["Each is a shorted, periodic stack at 0 K, relaxed in r²SCAN+rVV10 in VASP from one domain, with interfaces that the learned potential PET-MAD proposed. The other methods are single points on that structure. The electrodes are strained onto the film, by amounts and in cells that can differ between members. An alloy is one ordered arrangement. A stack with an electrode of pure Fe, Co or Ni has collinear spin, and any other has no spin, even if it's magnetic. A barrier is the distance from the Fermi level to the film's band edge, extrapolated to its outermost cations along the straight line of the electrostatic potential at its middle's atoms, whose slope is the field. In a polar (001) fluorite that line is fitted with a tail from each face, which falls to 31% a plane, so its field is the one that the middle would have without the faces' distortions. These ideal interfaces miss our marks against measured ones, which are rough, oxidised and full of defects. Our 52 barriers with HSE06's edges are a mean of 0.6 eV (28%) off, counting three that we couldn't calculate as wholly wrong, and their changes between electrodes 0.47 eV (94%), with 71% of signs right. In GaN the Fermi level always came out too near the valence band, by up to 1.2 eV. In our own tests, HSE06 in the whole stack differed from its edges alone by a mean of 0.15 eV, and by up to 0.7 (25%). An electrode twice as thick moved two stacks' barriers by up to 0.07 eV (3%), and Quantum ESPRESSO matched VASP's PBEsol barriers to a mean of 0.01 eV (under 1%). Faces of nearly the same energy can have very different barriers, and the search can miss a lower one. Between HfO₂, Hf₀.₅Zr₀.₅O₂ and ZrO₂ on one electrode, beyond the usual shift between those films, 30% of the barriers differed by over 0.25 eV (14% of their mean), and the worst by 2.5 eV, which can reverse the change on switching. So such a difference may come from the face that was found, and not from the film or electrode."], "members": [{"member": "6 cation planes", "r²SCAN+rVV10": 2.28, "PBEsol": 1.97, "LDA": 1.91, "RPBE": 2.04, "TASK": 2.71}, {"member": "8 cation planes", "r²SCAN+rVV10": 2.3, "PBEsol": 1.98, "LDA": 1.92, "RPBE": 2.07, "TASK": 2.72}, {"member": "10 cation planes", "r²SCAN+rVV10": 2.31, "PBEsol": 1.99, "LDA": 1.92, "RPBE": 2.06, "TASK": 2.73}], "agreement": {"margin": 0.05, "all methods": {"on_each_member's_sign": {"agree": 3, "disagree": 0}, "on_each_pair's_order": {"agree": 0, "disagree": 0, "too_close_to_tell": 3}}, "PBEsol against r²SCAN+rVV10": {"on_each_member's_sign": {"agree": 3, "disagree": 0}, "on_each_pair's_order": {"agree": 0, "disagree": 0, "too_close_to_tell": 3}, "mean_difference": -0.317, "mean_absolute_difference_as_percent_of_the_mean_size": 13.8, "mean_absolute_difference_in_changes_between_members_as_percent_of_their_mean_size": null}, "LDA against r²SCAN+rVV10": {"on_each_member's_sign": {"agree": 3, "disagree": 0}, "on_each_pair's_order": {"agree": 0, "disagree": 0, "too_close_to_tell": 3}, "mean_difference": -0.38, "mean_absolute_difference_as_percent_of_the_mean_size": 16.5, "mean_absolute_difference_in_changes_between_members_as_percent_of_their_mean_size": null}, "RPBE against r²SCAN+rVV10": {"on_each_member's_sign": {"agree": 3, "disagree": 0}, "on_each_pair's_order": {"agree": 0, "disagree": 0, "too_close_to_tell": 3}, "mean_difference": -0.24, "mean_absolute_difference_as_percent_of_the_mean_size": 10.4, "mean_absolute_difference_in_changes_between_members_as_percent_of_their_mean_size": null}, "TASK against r²SCAN+rVV10": {"on_each_member's_sign": {"agree": 3, "disagree": 0}, "on_each_pair's_order": {"agree": 0, "disagree": 0, "too_close_to_tell": 3}, "mean_difference": 0.423, "mean_absolute_difference_as_percent_of_the_mean_size": 18.4, "mean_absolute_difference_in_changes_between_members_as_percent_of_their_mean_size": null}}}, {"quantity": "the electron barrier at the top electrode, with the polarisation pointing away from it, with HSE06's band edges, in eV", "methods_and_checks": ["Each is a shorted, periodic stack at 0 K, relaxed in r²SCAN+rVV10 in VASP from one domain, with interfaces that the learned potential PET-MAD proposed. The other methods are single points on that structure. The electrodes are strained onto the film, by amounts and in cells that can differ between members. An alloy is one ordered arrangement. A stack with an electrode of pure Fe, Co or Ni has collinear spin, and any other has no spin, even if it's magnetic. A barrier is the distance from the Fermi level to the film's band edge, extrapolated to its outermost cations along the straight line of the electrostatic potential at its middle's atoms, whose slope is the field. In a polar (001) fluorite that line is fitted with a tail from each face, which falls to 31% a plane, so its field is the one that the middle would have without the faces' distortions. The values with HSE06's edges are r²SCAN+rVV10's, moved by HSE06's shift of the edge in the film's bulk, so for one bulk their changes are r²SCAN+rVV10's own. These ideal interfaces miss our marks against measured ones, which are rough, oxidised and full of defects. Our 52 barriers with HSE06's edges are a mean of 0.6 eV (28%) off, counting three that we couldn't calculate as wholly wrong, and their changes between electrodes 0.47 eV (94%), with 71% of signs right. In GaN the Fermi level always came out too near the valence band, by up to 1.2 eV. In our own tests, HSE06 in the whole stack differed from its edges alone by a mean of 0.15 eV, and by up to 0.7 (25%). An electrode twice as thick moved two stacks' barriers by up to 0.07 eV (3%), and Quantum ESPRESSO matched VASP's PBEsol barriers to a mean of 0.01 eV (under 1%). Faces of nearly the same energy can have very different barriers, and the search can miss a lower one. Between HfO₂, Hf₀.₅Zr₀.₅O₂ and ZrO₂ on one electrode, beyond the usual shift between those films, 30% of the barriers differed by over 0.25 eV (14% of their mean), and the worst by 2.5 eV, which can reverse the change on switching. So such a difference may come from the face that was found, and not from the film or electrode."], "members": [{"member": "6 cation planes", "HSE06's edges on r²SCAN+rVV10's line-up": 2.56}, {"member": "8 cation planes", "HSE06's edges on r²SCAN+rVV10's line-up": 2.58}, {"member": "10 cation planes", "HSE06's edges on r²SCAN+rVV10's line-up": 2.58}]}, {"quantity": "the electron barrier at the top electrode, with the polarisation pointing away from it, in eV", "methods_and_checks": ["Each is a shorted, periodic stack at 0 K, relaxed in r²SCAN+rVV10 in VASP from one domain, with interfaces that the learned potential PET-MAD proposed. The other methods are single points on that structure. The electrodes are strained onto the film, by amounts and in cells that can differ between members. An alloy is one ordered arrangement. A stack with an electrode of pure Fe, Co or Ni has collinear spin, and any other has no spin, even if it's magnetic. A barrier is the distance from the Fermi level to the film's band edge, extrapolated to its outermost cations along the straight line of the electrostatic potential at its middle's atoms, whose slope is the field. In a polar (001) fluorite that line is fitted with a tail from each face, which falls to 31% a plane, so its field is the one that the middle would have without the faces' distortions. These ideal interfaces miss our marks against measured ones, which are rough, oxidised and full of defects. Our 52 barriers with HSE06's edges are a mean of 0.6 eV (28%) off, counting three that we couldn't calculate as wholly wrong, and their changes between electrodes 0.47 eV (94%), with 71% of signs right. In GaN the Fermi level always came out too near the valence band, by up to 1.2 eV. In our own tests, HSE06 in the whole stack differed from its edges alone by a mean of 0.15 eV, and by up to 0.7 (25%). An electrode twice as thick moved two stacks' barriers by up to 0.07 eV (3%), and Quantum ESPRESSO matched VASP's PBEsol barriers to a mean of 0.01 eV (under 1%). Faces of nearly the same energy can have very different barriers, and the search can miss a lower one. Between HfO₂, Hf₀.₅Zr₀.₅O₂ and ZrO₂ on one electrode, beyond the usual shift between those films, 30% of the barriers differed by over 0.25 eV (14% of their mean), and the worst by 2.5 eV, which can reverse the change on switching. So such a difference may come from the face that was found, and not from the film or electrode."], "members": [{"member": "6 cation planes", "r²SCAN+rVV10": 2.14, "PBEsol": 1.84, "LDA": 1.78, "RPBE": 1.9, "TASK": 2.57}, {"member": "8 cation planes", "r²SCAN+rVV10": 2.16, "PBEsol": 1.86, "LDA": 1.8, "RPBE": 1.94, "TASK": 2.58}, {"member": "10 cation planes", "r²SCAN+rVV10": 2.16, "PBEsol": 1.86, "LDA": 1.8, "RPBE": 1.92, "TASK": 2.58}], "agreement": {"margin": 0.05, "all methods": {"on_each_member's_sign": {"agree": 3, "disagree": 0}, "on_each_pair's_order": {"agree": 0, "disagree": 0, "too_close_to_tell": 3}}, "PBEsol against r²SCAN+rVV10": {"on_each_member's_sign": {"agree": 3, "disagree": 0}, "on_each_pair's_order": {"agree": 0, "disagree": 0, "too_close_to_tell": 3}, "mean_difference": -0.3, "mean_absolute_difference_as_percent_of_the_mean_size": 13.9, "mean_absolute_difference_in_changes_between_members_as_percent_of_their_mean_size": null}, "LDA against r²SCAN+rVV10": {"on_each_member's_sign": {"agree": 3, "disagree": 0}, "on_each_pair's_order": {"agree": 0, "disagree": 0, "too_close_to_tell": 3}, "mean_difference": -0.36, "mean_absolute_difference_as_percent_of_the_mean_size": 16.7, "mean_absolute_difference_in_changes_between_members_as_percent_of_their_mean_size": null}, "RPBE against r²SCAN+rVV10": {"on_each_member's_sign": {"agree": 3, "disagree": 0}, "on_each_pair's_order": {"agree": 0, "disagree": 0, "too_close_to_tell": 3}, "mean_difference": -0.233, "mean_absolute_difference_as_percent_of_the_mean_size": 10.8, "mean_absolute_difference_in_changes_between_members_as_percent_of_their_mean_size": null}, "TASK against r²SCAN+rVV10": {"on_each_member's_sign": {"agree": 3, "disagree": 0}, "on_each_pair's_order": {"agree": 0, "disagree": 0, "too_close_to_tell": 3}, "mean_difference": 0.423, "mean_absolute_difference_as_percent_of_the_mean_size": 19.7, "mean_absolute_difference_in_changes_between_members_as_percent_of_their_mean_size": null}}}, {"quantity": "the top electrode's electron barrier with the polarisation pointing away from it, less that with it pointing towards it, in eV", "methods_and_checks": ["Each is a shorted, periodic stack at 0 K, relaxed in r²SCAN+rVV10 in VASP from one domain, with interfaces that the learned potential PET-MAD proposed. The other methods are single points on that structure. The electrodes are strained onto the film, by amounts and in cells that can differ between members. An alloy is one ordered arrangement. A stack with an electrode of pure Fe, Co or Ni has collinear spin, and any other has no spin, even if it's magnetic. A barrier is the distance from the Fermi level to the film's band edge, extrapolated to its outermost cations along the straight line of the electrostatic potential at its middle's atoms, whose slope is the field. In a polar (001) fluorite that line is fitted with a tail from each face, which falls to 31% a plane, so its field is the one that the middle would have without the faces' distortions. A cubic electrode on a perovskite starts from one registry in both polarities, and otherwise each polarity has its own lowest interfaces. A change in their bonding can outweigh the imperfect screening, and reverse the sign. The barriers' changes on switching also miss our mark. Eight are a mean of 0.7 eV (130%) from measured ones, which is worse than guessing no change. SrRuO₃'s screening length on BaTiO₃ is 2.1 and 3.4 times two measured ones. An electrode twice as thick moved two stacks' changes by 0.05 eV (14 and 10%). Faces of nearly the same energy can have very different barriers, and the search can miss a lower one. Between HfO₂, Hf₀.₅Zr₀.₅O₂ and ZrO₂ on one electrode, beyond the usual shift between those films, 30% of the barriers differed by over 0.25 eV (14% of their mean), and the worst by 2.5 eV, which can reverse the change on switching. So such a difference may come from the face that was found, and not from the film or electrode."], "members": [{"member": "6 cation planes", "r²SCAN+rVV10": -0.14, "PBEsol": -0.13, "LDA": -0.12, "RPBE": -0.14, "TASK": -0.14}, {"member": "8 cation planes", "r²SCAN+rVV10": -0.14, "PBEsol": -0.12, "LDA": -0.12, "RPBE": -0.13, "TASK": -0.14}, {"member": "10 cation planes", "r²SCAN+rVV10": -0.15, "PBEsol": -0.13, "LDA": -0.13, "RPBE": -0.14, "TASK": -0.15}], "agreement": {"margin": 0.05, "all methods": {"on_each_member's_sign": {"agree": 3, "disagree": 0}, "on_each_pair's_order": {"agree": 0, "disagree": 0, "too_close_to_tell": 3}}, "PBEsol against r²SCAN+rVV10": {"on_each_member's_sign": {"agree": 3, "disagree": 0}, "on_each_pair's_order": {"agree": 0, "disagree": 0, "too_close_to_tell": 3}, "mean_difference": 0.0167, "mean_absolute_difference_as_percent_of_the_mean_size": 11.6, "mean_absolute_difference_in_changes_between_members_as_percent_of_their_mean_size": null}, "LDA against r²SCAN+rVV10": {"on_each_member's_sign": {"agree": 3, "disagree": 0}, "on_each_pair's_order": {"agree": 0, "disagree": 0, "too_close_to_tell": 3}, "mean_difference": 0.02, "mean_absolute_difference_as_percent_of_the_mean_size": 14.0, "mean_absolute_difference_in_changes_between_members_as_percent_of_their_mean_size": null}, "RPBE against r²SCAN+rVV10": {"on_each_member's_sign": {"agree": 3, "disagree": 0}, "on_each_pair's_order": {"agree": 0, "disagree": 0, "too_close_to_tell": 3}, "mean_difference": 0.00667, "mean_absolute_difference_as_percent_of_the_mean_size": 4.7, "mean_absolute_difference_in_changes_between_members_as_percent_of_their_mean_size": null}, "TASK against r²SCAN+rVV10": {"on_each_member's_sign": {"agree": 3, "disagree": 0}, "on_each_pair's_order": {"agree": 0, "disagree": 0, "too_close_to_tell": 3}, "mean_difference": 0.0, "mean_absolute_difference_as_percent_of_the_mean_size": 0.0, "mean_absolute_difference_in_changes_between_members_as_percent_of_their_mean_size": null}}}, {"quantity": "the top electrode's effective screening length, in Å", "methods_and_checks": ["Each is a shorted, periodic stack at 0 K, relaxed in r²SCAN+rVV10 in VASP from one domain, with interfaces that the learned potential PET-MAD proposed. The other methods are single points on that structure. The electrodes are strained onto the film, by amounts and in cells that can differ between members. An alloy is one ordered arrangement. A stack with an electrode of pure Fe, Co or Ni has collinear spin, and any other has no spin, even if it's magnetic. A barrier is the distance from the Fermi level to the film's band edge, extrapolated to its outermost cations along the straight line of the electrostatic potential at its middle's atoms, whose slope is the field. In a polar (001) fluorite that line is fitted with a tail from each face, which falls to 31% a plane, so its field is the one that the middle would have without the faces' distortions. The effective screening length is ε₀ times the barrier's change on switching, over the displacement field's. A cubic electrode on a perovskite starts from one registry in both polarities, and otherwise each polarity has its own lowest interfaces. A change in their bonding can outweigh the imperfect screening, and reverse the sign. The barriers' changes on switching also miss our mark. Eight are a mean of 0.7 eV (130%) from measured ones, which is worse than guessing no change. SrRuO₃'s screening length on BaTiO₃ is 2.1 and 3.4 times two measured ones. An electrode twice as thick moved two stacks' changes by 0.05 eV (14 and 10%). Faces of nearly the same energy can have very different barriers, and the search can miss a lower one. Between HfO₂, Hf₀.₅Zr₀.₅O₂ and ZrO₂ on one electrode, beyond the usual shift between those films, 30% of the barriers differed by over 0.25 eV (14% of their mean), and the worst by 2.5 eV, which can reverse the change on switching. So such a difference may come from the face that was found, and not from the film or electrode."], "members": [{"member": "6 cation planes", "r²SCAN+rVV10": -0.018}, {"member": "8 cation planes", "r²SCAN+rVV10": -0.018}, {"member": "10 cation planes", "r²SCAN+rVV10": -0.02}]}, {"quantity": "the field along the polarisation, in MV/cm", "methods_and_checks": ["Each is a shorted, periodic stack at 0 K, relaxed in r²SCAN+rVV10 in VASP from one domain, with interfaces that the learned potential PET-MAD proposed. The other methods are single points on that structure. The electrodes are strained onto the film, by amounts and in cells that can differ between members. An alloy is one ordered arrangement. A stack with an electrode of pure Fe, Co or Ni has collinear spin, and any other has no spin, even if it's magnetic. A barrier is the distance from the Fermi level to the film's band edge, extrapolated to its outermost cations along the straight line of the electrostatic potential at its middle's atoms, whose slope is the field. In a polar (001) fluorite that line is fitted with a tail from each face, which falls to 31% a plane, so its field is the one that the middle would have without the faces' distortions. A cubic electrode on a perovskite starts from one registry in both polarities, and otherwise each polarity has its own lowest interfaces. A change in their bonding can outweigh the imperfect screening, and reverse the sign. The barriers' changes on switching also miss our mark. Eight are a mean of 0.7 eV (130%) from measured ones, which is worse than guessing no change. SrRuO₃'s screening length on BaTiO₃ is 2.1 and 3.4 times two measured ones. An electrode twice as thick moved two stacks' changes by 0.05 eV (14 and 10%). Faces of nearly the same energy can have very different barriers, and the search can miss a lower one. Between HfO₂, Hf₀.₅Zr₀.₅O₂ and ZrO₂ on one electrode, beyond the usual shift between those films, 30% of the barriers differed by over 0.25 eV (14% of their mean), and the worst by 2.5 eV, which can reverse the change on switching. So such a difference may come from the face that was found, and not from the film or electrode."], "members": [{"member": "6 cation planes", "r²SCAN+rVV10": 0.96, "PBEsol": 0.87, "LDA": 0.85, "RPBE": 0.93, "TASK": 0.96}, {"member": "8 cation planes", "r²SCAN+rVV10": 0.66, "PBEsol": 0.59, "LDA": 0.58, "RPBE": 0.64, "TASK": 0.66}, {"member": "10 cation planes", "r²SCAN+rVV10": 0.56, "PBEsol": 0.49, "LDA": 0.48, "RPBE": 0.53, "TASK": 0.58}], "agreement": {"margin": 0.3, "all methods": {"on_each_member's_sign": {"agree": 3, "disagree": 0}, "on_each_pair's_order": {"agree": 1, "disagree": 0, "too_close_to_tell": 2}}, "PBEsol against r²SCAN+rVV10": {"on_each_member's_sign": {"agree": 3, "disagree": 0}, "on_each_pair's_order": {"agree": 1, "disagree": 0, "too_close_to_tell": 2}, "mean_difference": -0.0767, "mean_absolute_difference_as_percent_of_the_mean_size": 10.6, "mean_absolute_difference_in_changes_between_members_as_percent_of_their_mean_size": null}, "LDA against r²SCAN+rVV10": {"on_each_member's_sign": {"agree": 3, "disagree": 0}, "on_each_pair's_order": {"agree": 1, "disagree": 0, "too_close_to_tell": 2}, "mean_difference": -0.09, "mean_absolute_difference_as_percent_of_the_mean_size": 12.4, "mean_absolute_difference_in_changes_between_members_as_percent_of_their_mean_size": null}, "RPBE against r²SCAN+rVV10": {"on_each_member's_sign": {"agree": 3, "disagree": 0}, "on_each_pair's_order": {"agree": 1, "disagree": 0, "too_close_to_tell": 2}, "mean_difference": -0.0267, "mean_absolute_difference_as_percent_of_the_mean_size": 3.7, "mean_absolute_difference_in_changes_between_members_as_percent_of_their_mean_size": null}, "TASK against r²SCAN+rVV10": {"on_each_member's_sign": {"agree": 3, "disagree": 0}, "on_each_pair's_order": {"agree": 1, "disagree": 0, "too_close_to_tell": 2}, "mean_difference": 0.00667, "mean_absolute_difference_as_percent_of_the_mean_size": 0.9, "mean_absolute_difference_in_changes_between_members_as_percent_of_their_mean_size": null}}}]}